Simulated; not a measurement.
{"formula": "BiGa2OF7", "space_group": "Imm2", "property": "Seebeck coefficient against doping and temperature", "of": {"carriers": "electrons"}, "method": {"name": "Boltzmann equation at a constant relaxation time, on r²SCAN's bands with spin–orbit coupling", "program": "The DFT code and BoltzTraP2 26.3.1", "known_error": "In our only tests with gaps over 1 eV in r²SCAN, on three oxides and TiCoSb, whose gaps reach 2.2 eV, it fell short of all 14 measured coefficients, typically by a third."}, "notes": ["BoltzTraP2 interpolated the bands from 438 k-points that symmetry leaves distinct, and misses further points near the edges by about 1 meV.", "Each mass is that of one parabolic band with as many electrons and the same conductivity or Seebeck coefficient.", "The values without an axis are for grains of all orientations side by side.", "While one sign of carrier conducts, the coefficient depends on how the relaxation time changes with energy, and not on its length. The second set of values has scattering in proportion to the density of states, which in doped crystals missed measurements by more, nearly always falling short, and sometimes had the wrong sign.", "Doping only moves the Fermi level in the static crystal's bands, which is crude at 10²¹ per cm³. Phonon drag and polarons are left out, and whether the crystal can be so doped or so heated isn't calculated.", "The remaining notes are on the crystal's structure and ground state.", "With spin–orbit coupling a gap in r²SCAN is usually too narrow, so it needn't be nearer the real one than the gap without."], "caution": "Some of these results are doubtful; see the notes after them.", "structure": {"cell": {"a": 5.9, "b": 7.218, "c": 7.317}, "sites": [["Bi", "2a", 0, 0, 0], ["Ga", "4c", 0.2466, 0, 0.4572], ["O", "2a", 0, 0, 0.2912], ["F", "2a", 0, 0, 0.6398], ["F", "2b", 0, 0.5, 0.1263], ["F", "2b", 0, 0.5, 0.7893], ["F", "8e", 0.2498, 0.2396, 0.9799]], "relaxed_in": "r²SCAN", "starting_structure": "a calculated one, made by putting other elements into a structure from the Materials Project or the Crystallography Open Database and relaxing it with the learned potential PET-OMat"}, "values": {"net_doping_per_cm3": [1e+18, 1e+19, 1e+20, 1e+21], "seebeck_coefficient_microvolt_per_K": {"300 K": [-668, -470, -278, -112], "600 K": [-754, -556, -359, -168], "900 K": [-787, -589, -391, -193]}, "seebeck_coefficient_with_scattering_by_density_of_states_microvolt_per_K": {"300 K": [-583, -386, -202, -80], "600 K": [-701, -503, -308, -136], "900 K": [-758, -559, -362, -176]}, "seebeck_coefficient_by_axis_microvolt_per_K": {"a": {"300 K": [-646, -448, -256, -90], "600 K": [-727, -529, -331, -141], "900 K": [-762, -563, -365, -168]}, "b": {"300 K": [-654, -457, -265, -100], "600 K": [-737, -539, -341, -150], "900 K": [-770, -571, -373, -175]}, "c": {"300 K": [-727, -529, -332, -144], "600 K": [-796, -598, -399, -200], "900 K": [-818, -620, -421, -219]}}, "conductivity_over_relaxation_time_1e18_per_ohm_m_s": {"300 K": [0.012, 0.12, 1.2, 11], "600 K": [0.011, 0.11, 1.0, 9.8], "900 K": [0.0092, 0.092, 0.92, 8.6]}, "conductivity_over_relaxation_time_by_axis_1e18_per_ohm_m_s": {"a": {"300 K": [0.013, 0.13, 1.2, 9.3], "600 K": [0.0091, 0.091, 0.89, 7.5], "900 K": [0.007, 0.07, 0.69, 6.1]}, "b": {"300 K": [0.015, 0.15, 1.5, 12], "600 K": [0.012, 0.12, 1.2, 10], "900 K": [0.0095, 0.095, 0.94, 8.5]}, "c": {"300 K": [0.0082, 0.082, 0.87, 11], "600 K": [0.011, 0.11, 1.1, 12], "900 K": [0.011, 0.11, 1.1, 11]}}, "fermi_level_above_the_conduction_band_bottom_eV": {"300 K": [-0.13, -0.07, 0.0, 0.09], "600 K": [-0.32, -0.21, -0.08, 0.06], "900 K": [-0.54, -0.36, -0.18, 0.02]}, "conductivity_mass_in_electron_masses": {"300 K": [2.3, 2.3, 2.4, 2.6], "600 K": [2.7, 2.7, 2.7, 2.9], "900 K": [3.1, 3.1, 3.1, 3.3]}, "seebeck_mass_in_electron_masses": {"300 K": [3.9, 3.9, 4.0, 4.1], "600 K": [3.8, 3.8, 3.8, 3.6], "900 K": [3.2, 3.2, 3.2, 3.0]}, "highest_power_factor_over_relaxation_time_1e10_W_per_m_K2_s": {"300 K": 14, "600 K": 28, "900 K": 32}, "doping_at_that_power_factor_per_cm3": {"300 K": 6e+20, "600 K": 1e+21, "900 K": 1e+21}, "seebeck_coefficient_at_that_power_factor_microvolt_per_K": {"300 K": -144, "600 K": -171, "900 K": -193}, "gap_of_these_bands_eV": 4.38}, "ground_state": {"method": "r²SCAN", "program": "dft", "energy_above_hull_meV_per_atom": 66, "magnetic_order": "none"}, "notes_on_the_results": {"notes": ["The bands have a gap of 4.38 eV, against a gap of 5.09 eV without spin–orbit coupling.", "Within 0.3 eV of their bottom, the conduction bands have minima at a point near k = (0.24, 0, 0) (2 valleys, in one spin–orbit branch) and at a point near k = (0, 0.45, 0.43) (4 valleys, in one spin–orbit branch, 0.04 eV higher). Here k is in the reciprocal axes of the conventional cell. Valleys with a barrier of under 15 meV between them count as one. Where the coupling parts the spins, a valley that is named for a point may lie beside it.", "The highest power factor is sought among the dopings of 10¹⁷ to 10²¹ per cm³ that give the coefficient the carriers' own sign, and leave the Fermi level within 0.5 eV of the gap. At 900 K it is still rising at one of those limits.", "The remaining notes are on the crystal's structure and ground state.", "Without spin–orbit coupling, a wide gap in r²SCAN of an oxide of Bi is typically within about 10% of the measured edge of absorption."]}, "run_times": {"this_property": ["r²SCAN+SOC single point with band energies, 3 runs (11 atoms, 4×4×4 k-mesh): from 16 s (bands at 51 k-points) to 1.7 min (bands at 225 k-points) on 16 vCPUs, summing to 2.4 min.", "BoltzTraP2, band interpolation and Boltzmann transport (11 atoms, 6 bands, 438 irreducible k-points): 6 s on 4 vCPUs (AMD EPYC).", "BoltzTraP2, band interpolation and search for valleys (11 atoms, 6 bands, 438 irreducible k-points): 4 s on 4 vCPUs (AMD EPYC).", "Together these used 39 vCPU-minutes."]}}